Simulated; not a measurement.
{"formula": "TiCrMnAl", "space_group": "F-43m", "property": "band gap", "method": {"name": "HSE06, without phonons or spin–orbit coupling", "program": "dft", "known_error": "In our tests HSE06 closed several narrow gaps, of up to 0.3 eV, and an optical one of 0.75 eV. A zero can also be false where the real crystal has a lower symmetry."}, "notes": ["The remaining notes are on the crystal's structure and ground state.", "r²SCAN puts the magnetic metals Cr, Fe and Co too low in energy beside many of their compounds, so one that has been made can seem unstable, most of all where that element is among its competing phases.", "r²SCAN can give a metal moments that are too large, or that the real one lacks, and can choose the wrong order."], "caution": "Some of these results are doubtful; see the notes after them.", "structure": {"cell": {"a": 6.049}, "sites": [["Ti", "4a", 0, 0, 0], ["Cr", "4c", 0.25, 0.25, 0.25], ["Mn", "4d", 0.75, 0.75, 0.75], ["Al", "4b", 0.5, 0.5, 0.5]], "relaxed_in": "r²SCAN", "starting_structure": "a calculated one from the Open Quantum Materials Database"}, "values": {"band_gap_eV": 0.0}, "ground_state": {"method": "r²SCAN", "program": "dft", "energy_above_hull_meV_per_atom": 75, "band_gap_eV": 0.0, "magnetic_order": "ferrimagnetic", "kind_of_order_is_decided_in_this_method": false}, "notes_on_the_results": {"notes": ["Neither spin has a gap at the Fermi level in HSE06.", "The moments change markedly in HSE06: one on Mn is 3.05 μB, against 1.45 μB in r²SCAN.", "In a metal a hybrid usually overstates the moments of d electrons, so the larger moment needn't be the right one.", "The remaining notes are on the crystal's structure and ground state.", "The magnetic order is undecided, since the lowest states are too close to rank with confidence.", "In its magnetic order, a distortion shifts atoms by up to 0.05 Å, which is averaged out in the structure that is given."]}, "run_times": {"this_property": ["HSE06 single point with band energies (16 atoms, 5×5×5 k-mesh, bands at 5 k-points, spin-polarised): 3.0 min on 16 vCPUs (AMD EPYC).", "HSE06 single point (16 atoms, 5×5×5 k-mesh, spin-polarised): 97 s on 16 vCPUs (AMD EPYC).", "Together these used 73 vCPU-minutes."]}}